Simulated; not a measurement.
{"formula": "SbP5O14", "space_group": "Pnma", "property": "point defect", "of": {"defect": "F on O's site", "site": ["O", "4c", 0.4707, 0.25, 0.165]}, "method": {"name": "r²SCAN supercell at one k-point, searched from several starting structures in PBEsol, corrected for its size, and set against HSE06's band edges", "program": "VASP 6.6.1, with our DFT code for the band edges and the permittivity, and pydefect 0.10.1 for the correction"}, "notes": ["The remaining notes are on the crystal's structure and ground state.", "The gap in r²SCAN is typically 20 to 30% too narrow, by our tests.", "With spin–orbit coupling a gap in r²SCAN is usually too narrow, so it needn't be nearer the real one than the gap without."], "caution": "Some of these results are doubtful; see the notes after them.", "structure": {"cell": {"a": 8.739, "b": 12.884, "c": 9.117}, "sites": [["Sb", "4c", 0.0207, 0.25, 0.083], ["P", "4c", 0.435, 0.25, 0.0056], ["P", "8d", 0.0029, 0.582, 0.2999], ["P", "8d", 0.248, 0.5652, 0.7721], ["O", "4c", 0.2768, 0.25, 0.9492], ["O", "4c", 0.4707, 0.25, 0.165], ["O", "8d", 0.0059, 0.6305, 0.156], ["O", "8d", 0.0296, 0.1536, 0.5641], ["O", "8d", 0.1248, 0.5026, 0.6755], ["O", "8d", 0.1511, 0.1161, 0.1617], ["O", "8d", 0.1559, 0.526, 0.3491], ["O", "8d", 0.1737, 0.6259, 0.8893]], "relaxed_in": "r²SCAN", "starting_structure": "a guess, made by putting other elements into another crystal's structure, and relaxing or resizing it with learned potentials"}, "values": {"host_band_gap_eV": 6.32, "stable_charges": [1, -1], "further_charges_may_be_stable": true, "transition_levels": [{"charges": "+1/-1", "above_valence_band_eV": 3.79, "below_conduction_band_eV": 2.54}], "formation_energy_with_fermi_level_at_valence_band_top_eV": {"+1": -2.72, "0": 2.02, "-1": 4.86}, "formation_energy_with_fermi_level_in_mid_gap_eV": 0.44, "growth_for_these_energies": {"favours_the_defect": "most", "chemical_potentials_from_elements_at_0_K_eV": {"F": -3.42, "O": -2.97}, "in_equilibrium_with": ["elemental P", "solid Sb₂P₄O₁₃ (structure by analogy)", "solid POF₃ from Alexandria"]}}, "ground_state": {"method": "r²SCAN", "program": "our DFT code", "energy_above_hull_meV_per_atom": 0, "magnetic_order": "none"}, "notes_on_the_results": {"notes": ["Charges from +1 to −3 were calculated, in a supercell of 80 atoms whose images lie 8.7 Å apart. There, at one mean-value k-point, away from Γ, VASP relaxed 20 defect structures with PBEsol, and then, with r²SCAN, the best at each charge that the defect held. A relaxation stops, often at its first step in the second functional, once it is predicted to gain under 4 meV more in the first or 8 meV in the second, and that gain is counted. One that runs out of steps may have up to 50 meV left. The size correction (after Kumagai and Oba) uses a static permittivity of 11 to 21 by axis. Of three sites it is on the one that is lowest at a charge of +1, by 0.35 and 1.72 eV in PBEsol. Its other charges were started only there, and on another site its levels may differ. Of the eight sites that O has, only three were calculated.", "Aligned by the mean electrostatic potential, HSE06's valence-band top lies 0.61 eV below r²SCAN's, and its conduction-band bottom 0.30 eV above r²SCAN's, whose gap is 5.41 eV with the supercell's settings. These values leave out spin–orbit coupling, which narrows the ground state's gap by 0.14 eV. Unless it is said below, a deep level stays put while those edges move, so its depth changes by that edge's shift.", "The level (+1/−1) takes more than one electron at once (negative U), and there the charge 0 lies 0.95 eV higher.", "At a charge of +1, it has 1 P at 1.53 Å, where O had 1 P at 1.49 Å, and lies 0.3 Å off the site. At a charge of −1, it has 1 Sb at 1.95 Å, where O had 1 P at 1.49 Å (of which 1 P is now 3.29 Å away), and lies 0.4 Å off the site, and one P atom has moved 1.5 Å away from the defect's site. At a charge of −3, it has 1 Sb at 1.93 Å, where O had 1 P at 1.49 Å (of which 1 P is now 3.64 Å away), and lies 0.4 Å off the site, and one P atom has moved 1.9 Å away from the defect's site.", "The following capture's numbers are only for information, and aren't settled, since the energy of one of its two charges isn't. At a charge of −3 the defect can capture a hole from the valence-band top, which frees 5.02 eV. The atoms then move, by 12.6 amu^½ Å in mass-weighted distance, and give 2.33 eV to phonons, so the emission peaks at 2.69 eV. Of that relaxation, 0.34 eV is the correction for the cell's size, mostly for the ions' polarisation beyond it. The motion and its forces are only those within the cell. By the forces that set off that motion, the phonons' mean energy is 60 meV, and so the Huang–Rhys factor is 39. That makes the band 0.88 eV wide at half its height in the cold, and 0.97 eV at 300 K. The two states' parabolas cross 0.78 eV up, which is the classical barrier to capture without light. Any error in HSE06's gap passes into these energies. This capture is at the level (−2/−3), 5.02 eV above the valence-band top and 1.30 eV below the conduction-band bottom. That isn't among the levels above, since the state at a charge of −2 misses being stable by 0.16 eV where it comes nearest. In that state, with one unpaired electron and 75% of the atoms' spin on one Sb, it has 1 Sb at 1.92 Å, where O had 1 P at 1.49 Å (of which 1 P is now 3.24 Å away), and lies 0.5 Å off the site, and one P atom has moved 1.4 Å away from the defect's site.", "At a charge of −3, but for the move of the conduction-band bottom to HSE06's, electrons are bound hardly more deeply than in the perfect crystal, if at all, and may lie on the host. So that charge isn't counted. Whether a charge more negative than −1 is stable isn't known, since that turns on an energy that this method can't give.", "These numbers aren't settled, and are only for information. With the Fermi level at the valence-band top, the formation energy came out at 10.20 eV at a charge of −2 and 15.22 eV at −3. Counted from the valence-band top, the runs put the level (−1/−3) at 5.18 eV.", "F₂ and O₂ are taken as no richer than at 1000 K and 1 bar, and all else is at 0 K. With the Fermi level less than 2.72 eV above the valence-band top, or less than 1.47 eV below the conduction-band bottom, its energy is below zero, so it would form until it had pushed the Fermi level back.", "Only the nearest neighbours are listed, so longer bonds may be left out. HSE06 often makes so wide a gap too narrow, by a few tenths of an eV or, in the widest, by over 2 eV, so levels may lie further from one edge or both than is given, and one just inside the true gap may be missed. The edges' error also passes into the formation energies of charged states, and of those with a shallow or localised carrier.", "The remaining notes are on the crystal's structure and ground state.", "The ground state's band edges weren't searched for again with spin–orbit coupling, so its gap with that may be too wide."], "on_the_method": {"known_error": "Twenty donors' levels were 0.15 eV from measured ones on average, but the seven deeper than 0.1 eV were 0.4 off and the worst 1.4; formation energies were 0.5 eV off for Schottky and Frenkel pairs, nearly all in halides, and a like calculation of neutral oxygen vacancies was 0.8 eV off."}}, "run_times": {"this_property": ["Our DFT code, r²SCAN single point (80 atoms, 12 k-points): 10 s on 16 vCPUs (AMD EPYC).", "Our DFT code, HSE06 single point with band energies (80 atoms, 4 k-points, bands at 2 k-points): 5.6 min on 32 vCPUs (Intel Xeon).", "Our DFT code, r²SCAN single point with band energies (80 atoms, 24 k-points, bands at 4 k-points): 55 s on 16 vCPUs (Intel Xeon).", "Our DFT code, r²SCAN DFPT Γ-point phonons, permittivity and Born charges with their ground state (80 atoms, 12 k-points, further k-points of its own for the field's response): 4.3 min on 16 vCPUs (AMD EPYC).", "pydefect, finite-size charge corrections, 23 runs: 2 to 4 s each on 4 vCPUs (AMD EPYC), summing to 67 s.", "Its runs, timed or not, include those on the perfect crystal, and any on an element, but not those behind its hull of competing phases."]}}